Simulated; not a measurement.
{"formula": "NiMoO4·H2O", "space_group": "C2/c", "property": "magnetic ground state among collinear orders", "method": {"name": "r²SCAN+U (U = 2.4 eV on Ni and 2.7 eV on Mo)", "program": "dft", "known_error": "On oxides and halides with a U in our tests, it told rightly whether a magnet has a net moment or is an antiferromagnet in 158 of 184, missed measured ordered moments by 0.3 μB on average, and gave an order to 10 of 11 that really have none. Its competing phases and elements may have used any of our builds. Put on one zero, their energies agreed within 0.13 meV per atom in nine of ten, but about one magnetic run in fifty ended in another state."}, "notes": ["The moments are spins alone, and a site's is that within a sphere whose radius is about 0.4 of its atom's shortest bond.", "In our tests on oxides of divalent Mn or Ni, the gap in r²SCAN with a U was mostly too narrow, by up to 1.8 eV."], "caution": "Some of these results are doubtful; see the notes after them.", "values": {"magnetic_order": "antiferromagnetic", "kind_of_order_is_decided_in_this_method": true, "net_moment_μB_per_formula_unit": 0.0, "site_moments_μB": {"Ni": [1.7, -1.7]}, "list_of_orders": [{"order": "the ground state's order (spins opposed in all of the Ni–Ni pairs at 3.89 Å and none at 5.54 Å)", "energy_meV_per_magnetic_atom": -9.5}, {"order": "spins opposed in all of the Ni–Ni pairs at 3.89 Å and half at 5.54 Å", "energy_meV_per_magnetic_atom": -9.1}, {"order": "spins opposed in all of the Ni–Ni pairs at 3.89 Å and all at 5.54 Å", "energy_meV_per_magnetic_atom": -8.3}, {"order": "spins opposed in half of the Ni–Ni pairs at 3.89 Å and all at 5.54 Å", "energy_meV_per_magnetic_atom": -6.9}, {"order": "parallel spins", "energy_meV_per_magnetic_atom": 0}]}, "structure": {"cell": {"a": 7.071, "b": 8.534, "c": 7.778, "beta": 117.77}, "sites": [["Ni", "4a", 0, 0, 0], ["Mo", "4e", 0, 0.3193, 0.25], ["O", "4e", 0, 0.8806, 0.25], ["O", "8f", 0.1244, 0.2041, 0.1412], ["O", "8f", 0.202, 0.435, 0.4292], ["H", "8f", 0.1249, 0.1898, 0.8062]], "relaxed_in": "r²SCAN+U (U = 2.4 eV on Ni and 2.7 eV on Mo)", "starting_structure": "a calculated one from the Open Quantum Materials Database"}, "ground_state": {"method": "r²SCAN+U", "program": "dft", "energy_above_hull_meV_per_atom": 7}, "notes_on_the_results": {"notes": ["By their coarse meshes of k-points, the list's energies can be several meV off.", "Spins are opposed in all of the Ni–Ni pairs at 3.89 Å and in none at 5.54 Å. The spins form alternating (001) layers, 3.4 Å apart.", "This is the lowest state found from nine collinear starts. The list's distances and energies, per Ni, are from rougher runs with fewer k-points, on the structure relaxed from parallel spins. With the full k-points, and relaxed only where that promised a gain, this state lies 9.5 meV per Ni below parallel spins. Relaxing this order promised next to no gain, so its structure is the one to which the parallel start relaxed. The list leaves out further states, from −5.6 up."]}}